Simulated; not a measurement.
{"formula": "K2Np3O8(TeO3)2", "space_group": "P-1", "property": "magnetic ground state among collinear orders", "method": {"name": "r²SCAN+U (U = 1 eV on Np)", "program": "dft", "known_error": "Our tests don't give its error for the magnetic order of a compound of Np or Pu, and it can choose the wrong order, or give one to a crystal that really has none."}, "notes": ["The moments are spins alone, and a site's is that within a sphere whose radius is about 0.4 of its atom's shortest bond.", "A label such as Np1 counts that element's sites, in the structure's order.", "The values with spin–orbit coupling rest on a further run, with no atom moved and the spins started along c. All the others leave it out. A small change in an actinide's spin doesn't show that the coupling matters little.", "The moments on neptunium are the spins alone, without the orbital moment, which opposes the spin and is usually as large or larger. The real moments on neptunium, and their order, may be quite different, or they may vanish.", "With spin–orbit coupling a gap in r²SCAN+U is usually too narrow, so it needn't be nearer the real one than the gap without."], "caution": "Some of these results are doubtful; see the notes after them.", "structure": {"cell": {"a": 6.957, "b": 6.832, "c": 8.02, "alpha": 103.51, "beta": 101.07, "gamma": 99.64}, "sites": [["K", "2i", 0.2918, 0.6039, 0.1645], ["Np", "1a", 0, 0, 0], ["Np", "2i", 0.4026, 0.8305, 0.7661], ["Te", "2i", 0.1548, 0.3144, 0.4817], ["O", "2i", 0.0371, 0.2282, 0.9236], ["O", "2i", 0.0346, 0.7951, 0.7374], ["O", "2i", 0.1917, 0.5959, 0.488], ["O", "2i", 0.3184, 0.9932, 0.0284], ["O", "2i", 0.3636, 0.2697, 0.3713], ["O", "2i", 0.4004, 0.0494, 0.6813], ["O", "2i", 0.3953, 0.6042, 0.8452]], "relaxed_in": "r²SCAN+U (U = 1 eV on Np)", "starting_structure": "a guess, made by putting other elements into another crystal's structure, and relaxing or resizing it with learned potentials"}, "values": {"magnetic_order": "ferrimagnetic", "kind_of_order_is_decided_in_this_method": false, "net_moment_μB_per_formula_unit": 1.0, "magnetisation_T": 0.033, "site_moments_μB": {"Np1": -0.83, "Np2": 0.81, "O1": 0.04, "O6": -0.04, "O7": -0.04}, "with_spin_orbit": {"sizes_of_spin_moments_μB": {"Np": 0.75}, "net_spin_moment_μB_per_formula_unit": 0.91}, "without_it_on_the_same_k_points": {"sizes_of_spin_moments_μB": {"Np": 0.82}, "net_spin_moment_μB_per_formula_unit": 1.0}, "list_of_orders": [{"order": "spins opposed in all of the Np2–Np2 pairs at 3.77 Å, none of the Np1–Np2 pairs at 3.85 Å, all at 4.06 Å, none of the Np2–Np2 pairs at 5.59 Å and all at 5.98 Å", "energy_meV_per_magnetic_atom": -2.0}, {"order": "spins opposed in all of the Np2–Np2 pairs at 3.77 Å, none of the Np1–Np2 pairs at 3.85 Å, all at 4.06 Å, all of the Np2–Np2 pairs at 5.59 Å and all at 5.98 Å", "energy_meV_per_magnetic_atom": -2.0}, {"order": "spins opposed in all of the Np2–Np2 pairs at 3.77 Å, none of the Np1–Np2 pairs at 3.85 Å, all at 4.06 Å, none of the Np2–Np2 pairs at 5.59 Å and none at 5.98 Å", "energy_meV_per_magnetic_atom": -2.0}, {"order": "the ground state's order (spins opposed in none of the Np2–Np2 pairs at 3.77 Å, all of the Np1–Np2 pairs at 3.85 Å, all at 4.06 Å, none of the Np2–Np2 pairs at 5.59 Å and none at 5.98 Å)", "energy_meV_per_magnetic_atom": -1.3}, {"order": "parallel spins", "energy_meV_per_magnetic_atom": 0}]}, "ground_state": {"method": "r²SCAN+U", "program": "dft", "energy_above_hull_meV_per_atom": 0}, "notes_on_the_results": {"notes": ["By their coarse meshes of k-points, the list's energies can be several meV off.", "The magnetic order is undecided, since the lowest states are too close to rank with confidence. One of them has opposed spins and no net moment, and the values are for another. Spins are parallel out to 3.77 Å, and opposed in all of the Np1–Np2 pairs at 3.85 Å and in all at 4.06 Å.", "No state is clearly lower than this one, of those found from 18 collinear starts. The list's distances and energies, per Np, are from rougher runs with fewer k-points, on the structure relaxed from parallel spins. With the full k-points, and relaxed only where that promised a gain, this state lies 1.3 meV per Np below parallel spins. Relaxing this order promised next to no gain, so its structure is the one to which the parallel start relaxed. The gap depends on the order: in r²SCAN+U and on the same k-points, another state, with opposed spins and no net moment, has a gap that is 0.10 eV wider. In the rougher runs, an opposed order at −2.0 meV per Np has a gap in r²SCAN+U that is 0.19 eV wider than parallel spins'. The list leaves out further states, from −2.0 up.", "The electrons with a U may settle in several states, and this is the lowest that a search found in this cell."]}}